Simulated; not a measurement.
{"formula": "Al2(CN2)3", "space_group": "R-3c", "property": "barrier to an ion's migration", "of": {"ion": "Al", "charge": 3, "mechanism": "vacancy", "path": "the easiest"}, "method": {"name": "HSE06 in a supercell, on paths from nudged elastic bands in the learned potential PET-MAD", "program": "The DFT code, with UPET 0.3.1 and ASE 3.30 for the paths", "known_error": "In our tests on 21 barriers of charged defects in insulators, nearly all of them vacancies, HSE06 missed the measured one by 0.16 eV on average and was too low in 17, where r²SCAN missed by 0.13 eV; none of those had a charge of over 2, for which supercells err more."}, "notes": ["The barrier is the least energy, above the lowest form of one isolated vacancy, at which the hops that were found join into an endless path. The energy to make the vacancy, its binding to other defects, and zero-point motion are left out.", "The potential's own figures come from structures that the learned potential PET-MAD relaxed and DFT didn't. The potential was trained on r²SCAN, and has no notion of charge.", "HSE06 samples the supercell's whole zone with one special k-point.", "The search follows a limited number of forms and hops, and can miss a lower path.", "Fixed settings of the search for hops, unless a run says otherwise: BFGS relaxes the defect's forms to 0.015 eV/Å or for 150 steps, whichever comes first. Each hop is first relaxed halfway along, in up to 5 of the roomiest ways past the atoms in between. Only hops that may bear on a barrier, and a few more, get a band, by one of those ways. Another way gets one only if its middle lies below that band's top, so a lower way can be missed. A band starts with 5 to 9 images between its ends, and has springs of 1 eV/Å² and the improved tangent. FIRE moves it to 0.3 eV/Å or for 25 steps, and then, with its top image climbing and looser limits for the others, to 0.04 eV/Å or for 80 steps. A band that passes a resting place is split there. A top image that hasn't settled is then moved on its own, by BFGS. A hop is given up if its ends relax to other places, if over 0.12 eV/Å is left on its top image, or if an atom jumps over 2.2 Å between images. In a larger cell BFGS relaxes each form and saddle to 0.01 eV/Å or for 110 steps, with a saddle kept from moving along its unstable mode, or along its band if none is found. It counts as lost there if its fastest atom's distance to one of its 4 nearest neighbours changes by over 0.3 Å. Any band still running 120 minutes into the search is stopped, and so is any relaxation at 180 minutes.", "Fixed settings of the denser bands in PET-MAD: up to 12 hops that still have no saddle, and may decide the easiest path or the barrier that was asked for, get such bands from two starts, and keep the lower. Those have 7 to 35 images between their ends, whatever number the run has set, and springs of 5 eV/Å². FIRE moves them whole for up to 250 steps, and only then do their top images climb, by BFGS. They are given up 220 minutes into the search, and in this potential the search's other two limits on time are 180 minutes longer than usual.", "Fixed settings of DFT's correction of a hop: it takes up to 10 quasi-Newton steps, which start from the potential's force constants and move no atom over 0.2 Å. They end once the next is predicted to change the energy by under 0.02 eV, or 0.06 after the last that is allowed, and that change is added. A saddle whose first forces reach 0.15 eV/Å (rms) is also tested by a step off it, if any step is left. HSE06 takes its own such steps after the semilocal functional's, from that one's geometry and force constants wherever it has settled the cell.", "The remaining notes are on the crystal's structure and ground state.", "The gap in r²SCAN is typically 20 to 30% too narrow, by our tests."], "caution": "Some of these results are doubtful; see the notes after them.", "values": {"barrier_eV": 1.71, "path_crosses_the_crystal": "in the ab plane", "hops_calculated_in_DFT": [{"between": "two Al sites", "length_Å": 3.14, "direction": "along ⟨1 −1 0⟩", "saddle_above_the_lowest_form_eV": 1.71}], "neighbours_of_the_moving_ion": {"at_the_limiting_saddle": "3 N at 1.74 to 1.85 Å, 2 more N at 2.56 Å and 3 C at 2.60 to 2.86 Å", "nearest_other_atom_there": "N at 3.13 Å", "nearest_N_there_had_they_not_moved": "1.44 to 1.80 Å", "nearest_N_when_it_is_on_its_lattice_site": "6 at 1.98 to 2.04 Å"}, "by_the_learned_potential_alone": {"barrier_without_size_correction_eV": 1.71, "energies_along_the_limiting_hop_without_size_correction_eV": [0.0, 0.74, 1.71, 1.28, 1.01, 0.92, 1.46, 0.88, 0.17, 0.01], "limiting_hop_bows_by_Å": 1.0}}, "structure": {"cell": {"a": 5.429, "c": 27.472}, "sites": [["Al", "12c", 0, 0, 0.1652], ["C", "18e", 0.3137, 0, 0.25], ["N", "36f", 0.001, 0.3874, 0.54]], "relaxed_in": "r²SCAN", "starting_structure": "a calculated one from the Alexandria database"}, "ground_state": {"method": "r²SCAN", "program": "dft", "energy_above_hull_meV_per_atom": 70, "magnetic_order": "none"}, "notes_on_the_results": {"notes": ["The supercell has 88 atoms and repeats every 10.9 Å, with the crystal's lattice held. The vacancy is made by removing Al³⁺, against a uniform background charge, so no polaron goes with it. A real vacancy may take a lower charge than that. The lattice is r²SCAN's, and HSE06's own could give another barrier. The potential has no notion of charge, so its own energies may be those of another charge.", "The barrier isn't corrected for the strain between the defect and its periodic copies, which is often worth 0.1 eV. The potential's correction, from a cell of 264 atoms (11.1 Å), wasn't applied, since not every form and saddle could be followed into that cell. By a sum over point charges, the charge's interaction with its copies makes the barrier too high by about 1.0 eV divided by the static permittivity, which wasn't calculated.", "In the potential, and before any correction for the cell's size, the limiting hop has a resting place on the way, 0.79 eV below the saddle.", "For comparison, r²SCAN by the DFT code puts the limiting saddle 1.69 eV above the same form of the vacancy, in the same supercell, where HSE06 has 1.71.", "On the vacancy as r²SCAN had relaxed it, HSE06 found forces of 0.27 eV/Å (rms), and took 1 step, which moved atoms by up to 0.03 Å. On the saddle as r²SCAN had relaxed it, HSE06 found forces of 0.27 eV/Å (rms), and took 1 step, which moved atoms by up to 0.07 Å.", "Of 5 candidate hops, the potential has a finished band for 3. The search dropped 1 of the 5 beforehand, for lying over about 5 eV halfway or for sliding to another resting place. With no correction for the cell's size, it has the limiting hop's top at 1.71 eV. The lowest hops that this calculation left to the potential are one of 6.27 Å along ⟨1 −1 0⟩, with its top at 3.24 eV; one of 5.55 Å along ⟨2 −2 1⟩, at 4.97 eV by a path that bows 2.5 Å. Those with no finished band include one of 5.48 Å along ⟨−2 2 1⟩, whose roughly relaxed middle lies at 3.66 eV (though its saddle is probably over 4.80).", "HSE06's barrier was sought only for the easiest path. In the semilocal functional, the easiest path takes 1.69 eV, and joining hops into one network in all three directions takes 5.28 eV, by a calculation that rests partly on structures which only the potential PET-OMat relaxed. As the potential PET-OMat relaxes it, the path of the 5.28 eV hop bows 2.5 Å, so there may be other ways between its ends, which weren't followed.", "In the supercell the potential has 1.71 eV for the saddle that limits its own easiest path, and on the same structures, with no atom moved, a second potential, PET-OMat, has 1.63 eV."]}, "run_times": {"this_property": ["HSE06 single point, 6 runs: from 8 s (22 atoms, 16 k-points) to 36 s (87 atoms, 1 k-point, charged cell) on 16 vCPUs (AMD EPYC), summing to 2.6 min.", "r²SCAN single point, 8 runs: from 6 s (22 atoms, 16 k-points) to 20 s (87 atoms, 1 k-point, charged cell) on 4 vCPUs, summing to 2.0 min.", "The learned potential PET-MAD, relaxations and nudged elastic bands for a vacancy's hops, then single points of the smaller cell in PET-OMat (87 atoms, at least 3 paths, minima and saddles relaxed again with 263 atoms): 54 min on 16 vCPUs (AMD EPYC).", "The learned potential PET-MAD, finite-difference Hessian to precondition DFT's steps, 2 runs (87 atoms): 2.2 min each on 4 vCPUs (AMD EPYC).", "Together these used 15 vCPU-hours."]}}